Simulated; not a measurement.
{"formula": "Sr4Pd3Pt", "space_group": "Pmm2", "property": "relaxed structure and formation energy", "method": {"name": "r²SCAN", "program": "our DFT code", "known_error": "On alloys and other crystals with few anions or none in our tests, it missed measured formation enthalpies by 0.05 eV per atom and volumes by 1.5% on average. Its competing phases and elements may have used any of our builds. Put on one zero, their energies agreed within 0.13 meV per atom in nine of ten, but about one magnetic run in fifty ended in another state."}, "notes": ["A learned potential took the relaxation's first steps, and DFT finished it. No distortion of lower symmetry was looked for, except any that an order of spins or orbitals brings, so the crystal may be unstable against one.", "The values with spin–orbit coupling rest on a further run, with no atom moved. All the others leave it out. In our tests on six compounds, our DFT code and VASP differed by 0.01 eV per atom on average in the coupling's effect on the formation energy.", "The hull is built from a list of measured and predicted phases of these elements, in the same method. Most of those were relaxed by a learned potential and then loosely by DFT, which in a few left the potential's cell as it was.", "In our tests the cohesive energies of 22 transition metals missed by 0.4 eV per atom on average, and a compound carries its elements' errors in proportion.", "The states at the Fermi level are averaged over about 0.1 eV.", "A label such as Sr1 counts that element's sites, in the structure's order.", "The formation energy is relative to fcc Sr (ferromagnetic in r²SCAN, unlike the real metal; the moments lower that metal by about 8 meV per Sr atom), fcc Pd (ferromagnetic in r²SCAN, unlike the real metal; the moments lower that metal by about 10 meV per Pd atom) and fcc Pt.", "Our list of phases has no other structure of this formula, so none was compared."], "values": {"formation_energy_eV_per_atom": -0.677, "energy_above_hull_meV_per_atom": 5, "cohesive_energy_eV_per_atom": 3.82, "band_gap_eV": 0.0, "states_at_fermi_level_per_eV_per_atom": 0.22, "unenhanced_sommerfeld_coefficient_mJ_per_K2_per_mol_of_atoms": 0.52, "density_g_per_cm3": 6.67, "volume_Å3_per_atom": 26.9, "magnetic_order": "none", "formation_energy_with_spin_orbit_eV_per_atom": -0.656, "band_gap_with_spin_orbit_eV": 0.0, "states_at_fermi_level_with_spin_orbit_per_eV_per_atom": 0.23, "dimensions_of_bonding": 3, "is_polar": true, "nearest_neighbours_Å": {"Pd–Pd": 2.76, "Pd–Pt": 2.78, "Sr–Pt": 3.16, "Sr–Pd": 3.17}, "neighbours": {"Sr1": "3 Pd (2 at 3.18 and 1 at 3.26 Å), 4 Pt at 3.18 Å and 6 Sr (2 at 3.83 and 4 at 3.95 Å)", "Sr2": "2 Pt at 3.16 Å, 5 Pd (4 at 3.18 and 1 at 3.31 Å) and 6 Sr (2 at 3.83 and 4 at 4.00 Å)", "Sr3": "7 Pd (2 at 3.17, 4 at 3.19 and 1 at 3.25 Å) and 6 Sr (2 at 3.90 and 4 at 4.00 Å)", "Sr4": "1 Pt at 3.19 Å, 6 Pd at 3.20 Å and 6 Sr (2 at 3.90 and 4 at 3.95 Å)", "Pd1 and Pd2": "2 Pd at 2.76 Å (110° apart) and 7 Sr at 3.17 to 3.31 Å", "Pd3": "2 Pt at 2.78 Å (109° apart) and 7 Sr (6 at 3.18 and 1 at 3.25 Å)", "Pt": "2 Pd at 2.78 Å (109° apart) and 7 Sr (2 at 3.16, 4 at 3.18 and 1 at 3.19 Å)"}, "lowest_mixture_of_other_formulas": [{"formula": "SrPd", "space_group": "Cmcm", "share_of_atoms": 0.375, "formation_energy_eV_per_atom": -0.606, "structure_is_from": "the Materials Project"}, {"formula": "Sr2Pd3", "space_group": "Cmce", "share_of_atoms": 0.312, "formation_energy_eV_per_atom": -0.644, "structure_is_from": "OQMD"}, {"formula": "Sr3Pt2", "space_group": "R-3", "share_of_atoms": 0.312, "formation_energy_eV_per_atom": -0.808, "structure_is_from": "the Materials Project"}], "energy_above_that_mixture_meV_per_atom": 5}, "structure": {"cell": {"a": 4.233, "b": 4.521, "c": 11.246}, "sites": [["Sr", "1a", 0, 0, 0], ["Sr", "1b", 0, 0.5, 0.2748], ["Sr", "1c", 0.5, 0, 0.4998], ["Sr", "1d", 0.5, 0.5, 0.7825], ["Pd", "1a", 0, 0, 0.7099], ["Pd", "1b", 0, 0.5, 0.5694], ["Pd", "1c", 0.5, 0, 0.2105], ["Pt", "1d", 0.5, 0.5, 0.0661]], "relaxed_in": "r²SCAN", "before_relaxation": {"source": "a calculated one from the Alexandria database", "space_group": "Pmm2", "cell": {"a": 4.274, "b": 4.544, "c": 11.308}, "sites": [["Sr", "1a", 0, 0, 0], ["Sr", "1b", 0, 0.5, 0.2754], ["Sr", "1c", 0.5, 0, 0.4999], ["Sr", "1d", 0.5, 0.5, 0.7827], ["Pd", "1a", 0, 0, 0.711], ["Pd", "1b", 0, 0.5, 0.5682], ["Pd", "1c", 0.5, 0, 0.2113], ["Pt", "1d", 0.5, 0.5, 0.0661]]}}, "notes_on_the_results": {"notes": ["The relaxed crystal is itself among the listed phases, one from Alexandria.", "No lower state came from starting with parallel spins.", "It has no gap, as the valence and conduction bands overlap, by at least 0.32 eV.", "With spin–orbit coupling it has no gap, as the valence and conduction bands overlap by at least 0.28 eV. Without it there is none, as they overlap by at least 0.32 eV. The two overlaps come from different k-points, so a change in them needn't all be the coupling's."]}, "run_times": {"relaxation_and_ground_state": ["The learned potential PET-MAD, first guess at the structure, which DFT may not use (8 atoms): 12 s on 4 vCPUs (AMD EPYC).", "Our DFT code, r²SCAN single point, 5 runs (8 atoms): from 14 s (168 k-points, light settings) to 31 s (432 k-points) on 4 vCPUs (AMD EPYC), summing to 1.9 min.", "Our DFT code, r²SCAN relaxation (8 atoms, 192 k-points, 5 steps): 14 s on 16 vCPUs (AMD EPYC).", "Our DFT code, r²SCAN single point with band energies, 2 runs (8 atoms, 210 k-points): 13 s (bands at 207 k-points) and 24 s (bands at 594 k-points) on 16 vCPUs (AMD EPYC).", "Our DFT code, r²SCAN single point with band energies, 2 runs (8 atoms, 210 k-points): 24 s (bands at 20 k-points) and 27 s (bands at 47 k-points) on 4 vCPUs (AMD EPYC).", "Our DFT code, r²SCAN single point with density of states (8 atoms, 96 k-points, 768-point k-mesh for the density of states): 26 s on 16 vCPUs (AMD EPYC).", "Our DFT code, r²SCAN+SOC single point with density of states (8 atoms, 96 k-points, 768-point k-mesh for the density of states): 38 s on 16 vCPUs (AMD EPYC).", "Our DFT code, r²SCAN+SOC single point with band energies (8 atoms, 96 k-points, bands at 16 k-points): 23 s on 16 vCPUs (AMD EPYC).", "Together these used 49 vCPU-minutes."]}}